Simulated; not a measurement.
{"step": "TiCpCl3* + H* → TiCl3* + CpH*", "abbreviations": {"CpH": "cyclopentadiene, C5H6", "Cp": "cyclopentadienyl, C5H5"}, "face": "TiSi(210)", "about": "Part of a network of reactions for the thermal atomic layer deposition of TiSi on itself. The slab was cut from the crystal at rev-vdW-DF2's lattice (a = 6.520, b = 3.632, c = 4.994 Å), and is 8.2 Å thick, with its lowest 56% of atoms held and Si outermost. In rev-vdW-DF2 it had the lowest surface energy of 38 endings of 9 low-index faces that aren't polar, each in its smallest cell, at chemical potentials midway between those of the film's equilibria with its two neighbouring solids. In rev-vdW-DF2's tests of this slab with Cl, CO and an adatom, a finer k-mesh than the energies' moved an energy of adsorption by up to 0.005 eV (0.3%), a wider cell (where the site was the same) by 0.006 eV (0.4%), and more held layers by 0.03 eV (1.6%), where the percentages are of those energies' mean size.", "method": "Plane-wave PAW DFT in our DFT code. rev-vdW-DF2 made the structures and vibrations, from starts that learned potentials proposed, and r²SCAN+rVV10, optB88-vdW and RPBE are single points on those structures. optB88-vdW is close kin to rev-vdW-DF2, so their agreement shows little, and RPBE has no dispersion, so it binds large fragments too weakly. A star marks what is adsorbed. Each fragment is alone in its cell on a clean face, where a film that grows is crowded and rough. Energies are electronic, with no zero-point energy unless they say so. The slab is Ti32Si32, with its lowest 36 atoms held, in a cell of 0.97 nm² by 27.5 Å, with a dipole correction. Its k-mesh is 2×2 shifted for structures and 3×3 shifted for energies, which are extrapolated from a Gaussian smearing of 0.2 eV. Each energy had a search for lower electronic states. rev-vdW-DF2's also tested for a magnet, and the other methods have spin only where it found one. Wavenumbers are with the slab held still, so by the reduced mass the stretch of a bond to one of its atoms is too low, by up to about half where that atom is much the lighter. Reactants and products are each at their lowest found, and apart, from runs that aren't among those timed here. For a metal complex that any cycle doses, a whole silane, H2, O2, O3 and N2O, that is only among the forms in which it lands from the gas. Atoms count as bonded within 1.22 times the sum of their covalent radii plus 0.1 Å, and hollows of different stacking aren't told apart.", "search": "The learned potential PET-MAD began 64 scans, and refined the lowest, which it also tried at 24 other places. Another learned potential climbed from 32 copies of the lowest tops. DFT tried 3 of the lowest paths, and a lower one may exist. Moves between sites and conformers are taken to be faster than the step. One calculator jumped between all these structures, which is the likely cause of any warning on its trajectory's energy.", "known_errors": ["Against 15 barriers of small molecules on Ru, Rh, Ir and NiAl, derived from measurements (three are those of functionals that match molecular beams, one of them RPBE), the mean absolute error was 0.41 eV (46% of the mean size) in rev-vdW-DF2, 0.50 (55%) in r²SCAN+rVV10, 0.35 (39%) in optB88-vdW and 0.16 (18%) in RPBE. On average rev-vdW-DF2 put the 7 from the gas 0.56 eV (77%) too low, the 5 splittings on the surface 0.29 eV (31%) too low and the 3 recombinations 0.28 eV (22%) too high. In rev-vdW-DF2, 29 differences between them of over 0.2 eV (0.87 on average) were 58% off, and 86% had the right sign. So rev-vdW-DF2 missed our pass mark (0.2 eV and 25%, with differences under 50% off and 85% right in sign). RPBE met it. Trends between faces are barely tested. No measured case had a halogen, a precursor or a large ligand, or was on Mo or a silicide.", "In all 26 whole reactions that were checked against tabulated enthalpies (of metal halides, carbonyls and RuO₄), all four methods put the way from the gaseous precursor to the film too far uphill, by a mean 1.6 to 1.9 eV a molecule (47% to 57% of the mean size). Their spread doesn't show this error, and how it's shared among the steps is unknown.", "A random 162 steps were searched again on PET-MAD alone, about three times as hard and from another seed. In rev-vdW-DF2 its top was over 0.1 eV lower (about 14% of a typical barrier) in 24, and that much higher in 11. Only 10 of the lower ones were converged saddles that lead to the products, and those were at most 0.5 eV lower.", "As a test of the program alone, VASP made r²SCAN+rVV10 single points on the same structures for 1099 steps of smaller fragments without spin. Its barriers differed from our DFT code's by a mean 0.004 eV (0.6% of their mean size), and by at most 0.03."], "outcome": "The top is a saddle that was converged on DFT's forces, with a negative curvature along its mode. DFT relaxations from its two sides gave the structures before and after it. Those could stop at 0.05 eV/Å, so either may be a shelf and no true minimum. It's the highest point of a path of several stages, not all of which DFT followed.", "top_above_the_reactants_eV": {"rev-vdW-DF2": 1.41, "r²SCAN+rVV10": 1.49, "optB88-vdW": 1.41, "RPBE": 1.54, "range": "0.13 eV, 9% of their mean size (0.08 eV without RPBE)"}, "reaction_energy_eV": {"rev-vdW-DF2": 0.32, "r²SCAN+rVV10": 0.39, "optB88-vdW": 0.43, "RPBE": 0.43, "range": "0.11 eV, 28% of their mean size (0.11 eV without RPBE)", "signs": "agree"}, "rates": {"about": "By transition-state theory, at kT/h over the highest in free energy of the top and the two sides, with no tunnelling, diffusion or count of equivalent paths. Where two fragments meet, a constant is per site, and is to be multiplied by both coverages. The adsorbate's atoms vibrate harmonically on a rigid slab, with imaginary modes and those under 50 cm⁻¹ raised to that, which understates the entropy of what is loosely bound.", "°C": [200, 300, 400], "forward": {"rev-vdW-DF2_zero_point_change_to_the_top_eV": -0.12, "rev-vdW-DF2_prefactor_over_the_top_at_300_°C_per_s": "7.7e+12", "log10_rate_constant_per_s": {"rev-vdW-DF2": [-1.0, 1.5, 3.3], "r²SCAN+rVV10": [-1.9, 0.8, 2.6], "optB88-vdW": [-0.9, 1.5, 3.3], "RPBE": [-2.4, 0.4, 2.3], "range": [1.5, 1.1, 1.0], "range_without_RPBE": [1.0, 0.7, 0.7]}}, "backward": {"rev-vdW-DF2_zero_point_change_to_the_top_eV": -0.17, "rev-vdW-DF2_prefactor_over_the_top_at_300_°C_per_s": "1.4e+13", "log10_rate_constant_per_s": {"rev-vdW-DF2": [3.2, 5.0, 6.3], "r²SCAN+rVV10": [3.1, 4.9, 6.2], "optB88-vdW": [4.4, 6.0, 7.1], "RPBE": [3.0, 4.8, 6.1], "range": [1.4, 1.2, 1.0], "range_without_RPBE": [1.3, 1.1, 0.9]}}}, "in_rev-vdW-DF2": {"apart": {"TiCpCl3*": "Ti to 1 Si; Cl to 1 Ti (×3)", "H*": "H to 1 Si and 2 Ti", "TiCl3*": "Ti to 2 Si and 3 Ti; Cl to 1 Ti (×3)", "CpH*": "C to 1 Ti (×2); C to 2 Ti; C to 1 Si and 1 Ti"}, "along_the_path": {"before": {"eV_against_the_top_on_the_structures_mesh": -0.41, "parting_Ti1–C6_Å": 2.34, "forming_C2–H15_Å": 2.45, "bonded": "Ti to 1 Si and 3 Ti; C to 1 Ti; Cl to 1 Ti (×3); H to 1 Si and 2 Ti"}, "top": {"eV_against_the_top_on_the_structures_mesh": 0.0, "parting_Ti1–C6_Å": 2.35, "forming_C2–H15_Å": 1.52, "bonded": "Ti to 1 Si and 3 Ti; Cl to 1 Ti (×3); H to 1 Ti"}, "after": {"eV_against_the_top_on_the_structures_mesh": -0.57, "parting_Ti1–C6_Å": 2.68, "forming_C2–H15_Å": 1.11, "bonded": "Ti to 1 Si and 3 Ti; Cl to 1 Ti (×3)"}}, "at_the_top": {"bonds_to_the_slab_Å": {"Ti1–Si(s)": [2.35], "Ti1–Ti(s)": [3.29, 3.33, 3.36], "Cl12–Ti(s)": [2.66], "Cl13–Ti(s)": [2.44], "Cl14–Ti(s)": [2.45], "H15–Ti(s)": [1.95]}, "own_bonds_Å": {"C2–C4": 1.44, "Ti1–C6": 2.35, "C4–C6": 1.42, "C6–C8": 1.45, "C2–C10": 1.46, "C8–C10": 1.37, "Ti1–Cl12": 2.33, "Ti1–Cl13": 2.42, "Ti1–Cl14": 2.44}, "bader_charge_e": -1.01, "bader_charges_e": {"Ti1": 1.52, "C2": -0.12, "C4": -0.06, "C6": -0.26, "C8": -0.04, "C10": -0.05, "Cl12": -0.65, "Cl13": -0.65, "Cl14": -0.66}, "work_function_eV": {"clean": 4.59, "with_it": 4.42}, "d_band_centre_of_the_bonded_atoms_when_clean_eV": 1.02, "largest_move_of_a_slab_atom_Å": 0.28, "wavenumbers_cm-1": "966i 58 67 76 87 119 128 137 150 161 177 190 193 199 231 244 290 305 333 568 594 654 706 726 788 800 815 877 940 962 972 1026 1047 1093 1217 1296 1307 1337 1384 1470 2841 3021 3128 3145 3148", "structure_Å": "Ti1 0.00 0.00 1.99; C2 2.94 -2.37 2.16; H3 3.99 -2.70 2.03; C4 2.67 -1.05 2.65; H5 3.30 -0.19 2.49; C6 1.49 -1.10 3.43; H7 1.22 -0.34 4.18; C8 1.07 -2.49 3.50; H9 0.21 -2.86 4.05; C10 1.93 -3.25 2.75; H11 1.88 -4.33 2.61; Cl12 -1.66 1.64 1.93; Cl13 -1.79 -1.61 2.25; Cl14 1.55 1.87 2.19; H15 2.52 -2.31 0.69; Ti(s) -1.27 1.41 -0.70; Ti(s) -1.88 -1.74 -0.19; Ti(s) 1.91 1.61 -0.21; Si(s) 0.37 -0.54 -0.26; Ti(s) 4.11 -2.83 -0.31"}}, "run_times": ["a search for a fragment's poses with the learned potential PET-MAD (78 atoms): 855 s on 16 vCPUs (AMD EPYC).", "a search for a step's saddles with the learned potential PET-MAD (79 atoms): 3,818 s on 16 vCPUs (Intel Xeon).", "rev-vdW-DF2 search for a saddle and its ends in our DFT code, with the learned potential PET-MAD choosing the steps, 2 runs (79 atoms): 710 to 1,881 s each on 16 vCPUs (AMD EPYC, Intel Xeon).", "rev-vdW-DF2 relaxation of a slab in our DFT code (64 atoms): 52 s on 16 vCPUs (Intel Xeon).", "rev-vdW-DF2 single point on a slab in our DFT code, with a search for lower electronic states, 3 runs (64 to 79 atoms): 33 to 605 s each on 16 vCPUs (AMD EPYC, Intel Xeon).", "r²SCAN+rVV10 single point on a slab in our DFT code, with a search for lower electronic states, 2 runs (64 to 79 atoms): 89 to 160 s each on 16 vCPUs (AMD EPYC).", "optB88-vdW single point on a slab in our DFT code, with a search for lower electronic states, 2 runs (64 to 79 atoms): 43 to 53 s each on 16 vCPUs (AMD EPYC, Intel Xeon).", "RPBE single point on a slab in our DFT code, with a search for lower electronic states, 2 runs (64 to 79 atoms): 33 to 43 s each on 16 vCPUs (AMD EPYC).", "searches for saddles and their ends with a learned potential, and not DFT (79 atoms): 24 s on one shared H100.", "rev-vdW-DF2 force constants of an adsorbate by finite differences in our DFT code, 3 runs (79 atoms): 392 to 662 s each on 16 vCPUs (AMD EPYC, Intel Xeon)."]}